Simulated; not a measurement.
{"fragment": "Rh(cyclo[CH2CH2CHCHCH2CHCHCH])", "formula": "RhC8H11", "face": "Rh(211)", "about": "Part of a network of reactions for the thermal atomic layer deposition of Rh on itself. The slab was cut from the crystal at rev-vdW-DF2's lattice (a = 3.811 Å), and is 8.4 Å thick, with its lowest 50% of atoms held. It has (111) terraces three atoms wide, between (100) steps. In rev-vdW-DF2's tests of this slab with Cl, CO and an adatom, a finer k-mesh than the energies' moved an energy of adsorption by up to 0.02 eV (1.3%), a wider cell (where the site was the same) by 0.006 eV (0.4%), and more held layers by 0.03 eV (1.7%), where the percentages are of those energies' mean size. The clean slab has no moment in rev-vdW-DF2, but r²SCAN+rVV10 has a magnetic state that is 2 meV an atom lower, which isn't used.", "method": "Plane-wave PAW DFT. rev-vdW-DF2 made the structures and vibrations, from starts that learned potentials proposed, and r²SCAN+rVV10, optB88-vdW and RPBE are single points on those structures. optB88-vdW is close kin to rev-vdW-DF2, so their agreement shows little, and RPBE has no dispersion, so it binds large fragments too weakly. A star marks what is adsorbed. Each fragment is alone in its cell on a clean face, where a film that grows is crowded and rough. Energies are electronic, with no zero-point energy unless they say so. The slab is Rh72, with its lowest 36 atoms held, in a cell of 1.07 nm² by 27.5 Å, with a dipole correction. Its k-mesh is 2×2 shifted for structures and 3×3 for energies, which are extrapolated from a Gaussian smearing of 0.2 eV. Each energy had a search for lower electronic states. rev-vdW-DF2's also tested for a magnet, and the other methods have spin only where it found one. Free molecules and solids were relaxed in rev-vdW-DF2 too, in cells and meshes of their own, and each method has one cutoff for them and the slab. Atoms count as bonded within 1.22 times the sum of their covalent radii plus 0.1 Å, and hollows of different stacking aren't told apart. Wavenumbers are with the slab held still, so by the reduced mass the stretch of a bond to one of its atoms is too low, by up to about half where that atom is much the lighter.", "search": "The learned potential PET-MAD relaxed 112 starts, which were made by docking it at random sites. It then tried 96 changes to the lowest. Another learned potential relaxed 144 more starts. DFT relaxed 5 of the proposed structures.", "known_errors": ["Against 9 binding energies of H, O and small molecules on Ru, Rh and Ir, derived from measurements, the mean absolute error was 0.33 eV (29% of the mean size) in rev-vdW-DF2, 0.49 (43%) in r²SCAN+rVV10, 0.33 (29%) in optB88-vdW and 0.29 (25%) in RPBE. In rev-vdW-DF2, all of them were too strong. RPBE's error is mostly that of NH₃ and two alkanes, which it binds too weakly or not at all. In rev-vdW-DF2, 7 differences between them of over 0.2 eV (0.61 on average) were 25% off, and 100% had the right sign. So rev-vdW-DF2 missed our pass mark (0.2 eV and 25%, with differences under 50% off and 85% right in sign). Trends between faces are barely tested. No measured case had a halogen, a precursor or a large ligand, or was on Mo or a compound.", "In all 26 whole reactions that were checked against tabulated enthalpies (of metal halides, carbonyls and RuO₄), all four methods put the way from the gaseous precursor to the film too far uphill, by a mean 1.6 to 1.9 eV a molecule (47% to 57% of the mean size). Their spread doesn't show this error, and how it's shared among the steps is unknown.", "A random 75 early fragments were searched again, about three times as hard and from another seed. In rev-vdW-DF2 that found a state over 0.1 eV lower (3% of a mean formation energy) in 6 of them, by at most 0.8 eV. The larger ones among them had had about 50 to 65 starts on PET-MAD, where later ones have 112."], "first_starts_that_became_something_else_on_PET-MAD": {"Rh([CH]1[CH2][CH][CH]2[CH2][CH2][CH][CH]12)*": 3, "RhH(cyclo[CH2CH2CHCHCHCHCHCH])*": 2, "Rh(cyclo[CCH2CHCHCHCH2CH2CH])* + H*": 1, "Rh(cyclo[CCH2CH2CHCHCH2CHCH])* + H*": 1, "others": 2}, "formation_energy_eV": {"reaction": "Rh(solid) + 8 CH4(g) → Rh(cyclo[CH2CH2CHCHCH2CHCHCH])* + 10.5 H2(g)", "rev-vdW-DF2": 6.0, "r²SCAN+rVV10": 6.62, "optB88-vdW": 6.04, "RPBE": 8.83, "range": "2.83 eV, 41% of their mean size (0.62 eV without RPBE)", "signs": "agree"}, "in_rev-vdW-DF2": {"bonded": "Rh to 5 Rh; C to 1 Rh (×3); H to 1 Rh", "bonds_to_the_slab_Å": {"Rh1–Rh(s)": [2.59, 2.63, 2.67, 2.71, 2.71], "C2–Rh(s)": [2.15], "C4–Rh(s)": [2.18], "C19–Rh(s)": [2.34], "H20–Rh(s)": [1.87]}, "own_bonds_Å": {"C2–C4": 1.42, "C4–C6": 1.51, "Rh1–C9": 2.19, "C6–C9": 1.51, "Rh1–C11": 2.18, "C9–C11": 1.41, "C11–C13": 1.52, "C13–C16": 1.53, "Rh1–C19": 2.15, "C2–C19": 1.49, "C16–C19": 1.53, "C19–H20": 1.17}, "bader_charge_e": 0.02, "bader_charges_e": {"Rh1": 0.21, "C2": -0.09, "C4": -0.09, "C6": 0.05, "C9": -0.08, "C11": -0.09, "C13": 0.05, "C16": 0.06, "C19": -0.15}, "work_function_eV": {"clean": 5.15, "with_it": 4.15}, "d_band_centre_of_the_bonded_atoms_when_clean_eV": -1.76, "largest_move_of_a_slab_atom_Å": 0.17, "wavenumbers_cm-1": "71 83 85 129 134 148 181 221 257 299 328 346 379 383 486 505 561 610 713 731 768 795 798 846 850 898 927 938 969 988 1029 1050 1108 1154 1162 1172 1198 1206 1287 1290 1298 1324 1343 1369 1396 1420 1430 1440 1456 2223 2844 2887 2906 2913 2926 2960 2983 2985 3003 3026", "poses_and_their_eV_above_it_on_the_structures_mesh": [["Rh to 5 Rh; C to 1 Rh (×3); H to 1 Rh", 0.0], ["Rh to 5 Rh; C to 1 Rh (×2)", 0.1], ["Rh to 5 Rh; C to 1 Rh (×3)", 0.11], ["Rh to 5 Rh; C to 1 Rh (×2)", 0.3], ["Rh to 5 Rh; C to 2 Rh; H to 1 Rh; C to 1 Rh", 0.58]], "structure_Å": "Rh1 0.00 0.00 0.84; C2 -0.93 -2.41 2.18; H3 -1.71 -3.16 2.33; C4 0.41 -2.88 2.23; H5 0.52 -3.94 2.49; C6 1.66 -2.07 2.54; H7 1.83 -2.13 3.63; H8 2.52 -2.58 2.07; C9 1.68 -0.62 2.10; H10 2.57 -0.33 1.53; C11 0.97 0.40 2.75; H12 1.34 1.43 2.63; C13 0.05 0.13 3.92; H14 0.06 0.98 4.62; H15 0.40 -0.75 4.47; C16 -1.38 -0.12 3.43; H17 -2.00 -0.59 4.22; H18 -1.86 0.84 3.17; C19 -1.38 -0.99 2.16; H20 -2.52 -1.03 1.90; Rh(s) -0.94 0.88 -1.41; Rh(s) 1.17 -0.84 -1.41; Rh(s) 1.48 1.70 -0.67; Rh(s) -2.38 -0.81 0.05; Rh(s) -0.23 -2.61 0.16"}, "run_times": ["a search for a fragment's poses with the learned potential PET-MAD (92 atoms): 780 s on 16 vCPUs (Intel Xeon).", "relaxations with a learned potential, and not DFT (92 atoms): 28 s on one shared H100.", "rev-vdW-DF2 relaxation of a slab, 6 runs (72 to 92 atoms): 34 to 707 s each on 16 vCPUs (AMD EPYC, Intel Xeon).", "rev-vdW-DF2 single point on a slab, with a search for lower electronic states, 3 runs (72 to 92 atoms): 21 to 375 s each on 16 vCPUs (AMD EPYC).", "r²SCAN+rVV10 single point on a slab, with a search for lower electronic states, 2 runs (72 to 92 atoms): 139 to 397 s each on 16 vCPUs (AMD EPYC, Intel Xeon).", "optB88-vdW single point on a slab, with a search for lower electronic states, 2 runs (72 to 92 atoms): 38 to 85 s each on 16 vCPUs (AMD EPYC).", "RPBE single point on a slab, with a search for lower electronic states, 2 runs (72 to 92 atoms): 29 to 45 s each on 16 vCPUs (AMD EPYC).", "rev-vdW-DF2 force constants of an adsorbate by finite differences in the DFT code, 4 runs (92 atoms): 551 to 1,377 s each on 16 vCPUs (AMD EPYC, Intel Xeon)."]}